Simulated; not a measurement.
{"formula": "Ca2Zr3O8", "space_group": "C2/m", "property": "point defect", "of": {"defect": "interstitial Ca"}, "method": {"name": "HSE06 supercell at one k-point, with the atoms held where r²SCAN left them after a search in PBEsol, and corrected for its size", "program": "VASP 6.6.1, with our DFT code for the band gap and the permittivities, and pydefect 0.10.1 for the correction"}, "notes": ["Charges from +2 to 0 were calculated, in a supercell of 65 atoms whose images lie 9.7 Å apart. There, at one mean-value k-point, away from Γ, VASP relaxed six defect structures with PBEsol, and then, with r²SCAN, the best at each charge that the defect held. A relaxation stops, often at its first step in the second functional, once it is predicted to gain under 4 meV more in the first or 8 meV in the second, and that gain is counted. One that runs out of steps may have up to 50 meV left. The size correction (after Kumagai and Oba) uses a static permittivity of 10.7 to 19.2 by axis.", "Only its likeliest places were calculated, so a lower one may have been missed. Only the nearest neighbours are listed, so longer bonds may be left out.", "The remaining notes are on the crystal's structure and ground state.", "The gap in r²SCAN is typically 20 to 30% too narrow, by our tests."], "caution": "Some of these results are doubtful; see the notes after them.", "values": {"host_band_gap_eV": 5.39, "stable_charges": null, "transition_levels": [{"charges": "+2/+1", "above_valence_band_eV": null, "below_conduction_band_eV": null}, {"charges": "+1/0", "above_valence_band_eV": null, "below_conduction_band_eV": null}]}, "structure": {"cell": {"a": 11.301, "b": 6.514, "c": 5.422, "beta": 111.2}, "sites": [["Ca", "4i", 0.2799, 0, 0.849], ["Zr", "2a", 0, 0, 0], ["Zr", "4h", 0, 0.2639, 0.5], ["O", "4i", 0.1017, 0, 0.4138], ["O", "4i", 0.3968, 0, 0.5687], ["O", "8j", 0.1109, 0.2185, 0.8974]], "relaxed_in": "r²SCAN", "starting_structure": "a calculated one from the Open Quantum Materials Database"}, "ground_state": {"method": "r²SCAN", "program": "our DFT code", "energy_above_hull_meV_per_atom": 59, "magnetic_order": "none"}, "notes_on_the_results": {"notes": ["VASP then ran HSE06 on three of the defect's structures and on the perfect cell, with the atoms held. Those are the states that were stable in r²SCAN or might become so, and the hybrid hasn't tested any other charge. The valence-band top is the perfect cell's highest level, moved by r²SCAN's step from its k-point to the true top, and the gap of 5.4 eV is HSE06's by our DFT code.", "As the Fermi level rises through the gap, the defect's charge seems to go from +2 to +1, then 0. (+2/+1) isn't settled: at a charge of +1, the study in r²SCAN, with self-interaction taken out, traps its electron, and the hybrid binds it less than that study does, and by under 0.6 eV if at all, on a structure from that study. (+1/0) isn't settled: at a charge of +1, the study in r²SCAN, with self-interaction taken out, traps its electron, and the hybrid binds it less than that study does, and by under 0.6 eV if at all, on a structure from that study. It isn't known whether the defect can turn negative.", "Counting from the valence-band top, the study from r²SCAN's energies, in the same gap, has (+2/+1) at 4.46 eV; (+1/0) not settled. That study's energy at a charge of +1 isn't plain r²SCAN's, whose self-interaction tends to spread a carrier. The trapped electron's energy is taken from its orbital, as calculated in the same structure without that carrier.", "At a charge of +2, it has 6 O at 2.24 to 2.58 Å, and one Ca atom has moved 1.7 Å away from it.", "With self-interaction taken out, the study in r²SCAN traps an electron 0.94 eV from the conduction-band bottom, at a charge of +1. Methods can differ by half an eV or more on such a carrier, even on one structure.", "These further numbers aren't settled. A state at a charge of +1 isn't counted, since a carrier is bound less than in r²SCAN with its self-interaction taken out. If it is counted, then by HSE06's own states, at +2 and +1, (+2/+1) lies 0.49 eV below the conduction-band bottom.", "HSE06 often makes so wide a gap too narrow, by a few tenths of an eV or, in the widest, by over 2 eV, so levels may lie further from one edge or both than is given, and one just inside the true gap may be missed.", "The remaining notes are on the crystal's structure and ground state.", "Learned potentials relaxed some other structures of this formula and put them higher, and DFT didn't calculate them, so one may still be lower."], "on_the_method": {"known_error": "This sort of defect wasn't checked systematically, but donors' levels deeper than 0.1 eV were 0.3 eV from measured ones on average, and anion vacancies' 0.5 eV."}}, "run_times": {"this_property": ["Our DFT code, r²SCAN single point (13 atoms, 60 k-points): 6 s on 4 vCPUs (Intel Xeon Platinum 8488C).", "Our DFT code, HSE06 single point with band energies (13 atoms, 30 k-points, bands at 6 k-points): 40 s on 16 vCPUs (AMD EPYC).", "Our DFT code, r²SCAN single point with band energies (13 atoms, 135 k-points, bands at 4 k-points): 13 s on 4 vCPUs (Intel Xeon 6975P-C).", "Our DFT code, r²SCAN DFPT Γ-point phonons, permittivity and Born charges with their ground state (13 atoms, 60 k-points, further k-points of its own for the field's response): 16 s on 16 vCPUs (AMD EPYC).", "pydefect, finite-size charge corrections, 17 runs: 2 to 4 s each on 4 vCPUs, summing to 40 s.", "Its runs, timed or not, include those on the perfect crystal, and the semilocal search for the defect's structures."]}}